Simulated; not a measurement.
{"material": "amorphous Al₀.₇Ga₀.₃O₁.₅ on monolayer WSe₂", "family": "amorphous insulators on monolayer channels", "design": {"channel": "WSe2", "host": "Al", "guest": "Ga", "share": 0.3, "nitrogen": 0}, "what": "one periodic stack of amorphous Al₀.₇Ga₀.₃O₁.₅ and monolayer WSe₂, with two interfaces", "formula": "Al42Ga18W12H8O94Se24", "method": "A stack is periodic, with one perfect trigonal prismatic sheet of 12 formula units between the two faces of a film of the insulator. The film was melted and quenched alone by the learned potential PET-MAD, with every mass set to 25 u, and four hydrogens on each face, which extra anions balance (two H₂O in an oxide). Restraints kept it within 21 Å, the anions apart, and each hydrogen on an anion near its face. That potential, with D3's dispersion, laid the sheet on the film and set the stack's height. Then r²SCAN+rVV10 relaxed its atoms for up to about eight steps at Γ, and r²SCAN at one other k-point lined up the sheet and the film's middle by the potentials at their atoms. The insulator's edges are medians over 6 cells of the glass alone, which PET-MAD quenched and r²SCAN relaxed. They are from PBE0 with 1/ε∞ of exact exchange, in one snapshot of PET-MAD's zero-point and 300 K vibrations. The sheet is cut from the 2H crystal, as r²SCAN+rVV10 relaxes that. Its edges are the free sheet's in HSE06, each moved as spin–orbit coupling moves r²SCAN's. The code is our DFT code, but for the crystal, the spin–orbit shifts and the glass's ε∞, which are VASP's.", "check_against_measurements": {"summary": "This method failed its check, against 20 barriers for holes by photoemission on MoS₂ and WS₂ of one or more layers. A change of insulator was 1.31 eV off (root mean square), where 0.5 was allowed and predicting no change gives 1.28. The values were 1.0 eV off, and the worst, one each of TiO₂ and ZnO, 2.5 eV. Three changes of channel on silica were 0.95 eV off, against 0.57. Six conduction edges by internal photoemission were from 0.4 eV too low to 1.4 eV too high. These figures are from before hydrogen was tethered to the anions in the melt. The channel's gap, which the barrier for electrons subtracts, is unchecked, as are the density, the permittivity and the bonds.", "properties": {}}, "caveats": ["The barriers rest on the dipoles of the film's faces, which the potential and the assumed amount of hydrogen set, and the standard errors leave that out. The potential feels no long-range field, and nothing keeps a film unpolarised. So a stack's barriers are for the film's middle, between faces whose own can differ by 2 eV. An insulator that is grown on a sheet may meet it quite differently, and its screening of the sheet's gap isn't included.", "A stack has a gap if r²SCAN gives it over 0.3 eV at its one k-point. The others are averaged in, and the mean is unsound if they are the majority.", "By our own rule, a cell is partly crystallised if its cations' strongest Bragg peak is over half a perfect crystal's. Glassy ones have 0.15 to 0.4 of it, and some lie between.", "The hybrid's gaps of these glasses can miss those of real films by about 2 eV either way. Silica's is 9.9 eV against a measured 8.9 (Afanas'ev and Stesmans, 2000).", "The quick quench leaves defects in some films, such as molecules of water, or silicon with under four anions."], "this_stack": {"electron_barrier_ev": 0.549, "hole_barrier_ev": 3.898, "r2scan_gap_at_one_k_point_ev": 2.237}, "mean_of_all_stacks": {"electron_barrier_ev": 0.31, "hole_barrier_ev": 4.136, "percent_with_a_gap": 100.0}, "partly_crystallised": false, "strongest_bragg_peak_of_the_cations": 0.211, "closest_pair_across_without_hydrogen": {"atoms": "Se–O", "angstrom": 2.88}, "hydrogens_on_no_anion": 0, "oxygens_with_two_or_more_hydrogens": 0, "quench_ps": 15.0, "structure_from_learned_potential": {"lattice_angstrom": [[11.424, 0.0, 0.0], [-5.712, 9.894, 0.0], [0.0, 0.0, 25.658]], "sites_fractional": [["W", 0.1848, 0.6871, 0.0686], ["Se", 0.8527, 0.3543, 0.0028], ["Se", 0.8501, 0.3528, 0.1328], ["W", 0.3509, 0.02, 0.0683], ["Se", 0.0187, 0.686, 0.0031], ["Se", 0.0178, 0.6874, 0.133], ["W", 0.1852, 0.1881, 0.0686], ["Se", 0.8517, 0.8536, 0.0028], ["Se", 0.853, 0.854, 0.1316], ["W", 0.3523, 0.5215, 0.07], ["Se", 0.0198, 0.1881, 0.003], ["Se", 0.0171, 0.1864, 0.1328], ["W", 0.5177, 0.8555, 0.0683], ["Se", 0.1865, 0.5202, 0.0042], ["Se", 0.1836, 0.5201, 0.1338], ["W", 0.5193, 0.3543, 0.0692], ["Se", 0.1849, 0.0222, 0.0037], ["Se", 0.1842, 0.0201, 0.1329], ["W", 0.6863, 0.687, 0.0683], ["Se", 0.3533, 0.3565, 0.0056], ["Se", 0.3521, 0.3535, 0.1343], ["W", 0.8515, 0.021, 0.0674], ["Se", 0.5187, 0.6883, 0.0051], ["Se", 0.521, 0.6903, 0.1336], ["W", 0.6844, 0.1881, 0.0671], ["Se", 0.3507, 0.8533, 0.0034], ["Se", 0.3513, 0.8544, 0.1333], ["W", 0.8514, 0.52, 0.0681], ["Se", 0.5167, 0.1876, 0.0033], ["Se", 0.5179, 0.1858, 0.1332], ["W", 0.0186, 0.853, 0.0675], ["Se", 0.6844, 0.5199, 0.0034], ["Se", 0.6859, 0.5209, 0.1336], ["W", 0.0177, 0.3534, 0.0683], ["Se", 0.6844, 0.0205, 0.0025], ["Se", 0.6845, 0.0225, 0.1315], ["O", 0.5628, 0.4256, 0.4635], ["O", 0.6685, 0.8812, 0.8519], ["O", 0.0971, 0.1687, 0.7934], ["Ga", 0.1276, 0.5468, 0.494], ["O", 0.7878, 0.0187, 0.663], ["O", 0.7393, 0.5411, 0.7049], ["O", 0.7201, 0.4709, 0.3232], ["O", 0.4913, 0.2022, 0.8692], ["O", 0.5397, 0.8943, 0.7182], ["Al", 0.0169, 0.9881, 0.4645], ["Al", 0.5228, 0.1562, 0.8045], ["O", 0.904, 0.1747, 0.8636], ["Al", 0.7399, 0.2416, 0.5393], ["O", 0.2875, 0.3455, 0.4067], ["Al", 0.7364, 0.1433, 0.6451], ["Al", 0.2944, 0.396, 0.341], ["Al", 0.0665, 0.3988, 0.3936], ["O", 0.7965, 0.06, 0.7675], ["O", 0.7057, 0.8701, 0.5668], ["O", 0.9445, 0.7137, 0.3841], ["O", 0.057, 0.1928, 0.5761], ["O", 0.1498, 0.0541, 0.5107], ["Al", 0.7823, 0.3678, 0.3502], ["O", 0.4527, 0.5639, 0.4612], ["Al", 0.5007, 0.4132, 0.7755], ["O", 0.6379, 0.8847, 0.3146], ["O", 0.6796, 0.1607, 0.8151], ["O", 0.9267, 0.9898, 0.3154], ["O", 0.3094, 0.6934, 0.5053], ["O", 0.2176, 0.7073, 0.8001], ["Al", 0.7818, 0.8957, 0.2826], ["O", 0.182, 0.4593, 0.3353], ["O", 0.8389, 0.2312, 0.5903], ["Al", 0.3279, 0.9412, 0.3819], ["O", 0.203, 0.5377, 0.4305], ["O", 0.4658, 0.2861, 0.3669], ["Al", 0.2568, 0.5771, 0.8032], ["O", 0.1764, 0.0802, 0.6901], ["O", 0.4325, 0.6963, 0.7952], ["O", 0.302, 0.9686, 0.6304], ["Al", 0.0508, 0.4335, 0.716], ["O", 0.2298, 0.6737, 0.2658], ["O", 0.045, 0.35, 0.6612], ["O", 0.736, 0.2344, 0.7033], ["O", 0.7091, 0.7887, 0.7457], ["Al", 0.3822, 0.3814, 0.4639], ["O", 0.2947, 0.8077, 0.7116], ["O", 0.4618, 0.493, 0.3147], ["O", 0.2241, 0.5066, 0.7376], ["Al", 0.4158, 0.4303, 0.5804], ["O", 0.9688, 0.3344, 0.7724], ["O", 0.623, 0.5778, 0.8159], ["Ga", 0.714, 0.8729, 0.4958], ["Al", 0.3987, 0.8241, 0.7671], ["O", 0.3515, 0.772, 0.6061], ["O", 0.9445, 0.4462, 0.3754], ["O", 0.8513, 0.6298, 0.5831], ["O", 0.4664, 0.9955, 0.3322], ["Al", 0.1997, 0.1363, 0.7571], ["Al", 0.6333, 0.0303, 0.3354], ["Ga", 0.5741, 0.691, 0.3395], ["Ga", 0.8913, 0.5908, 0.6582], ["Al", 0.6752, 0.6523, 0.703], ["Al", 0.461, 0.1349, 0.5992], ["O", 0.2446, 0.2434, 0.9054], ["O", 0.7257, 0.1231, 0.4929], ["O", 0.7083, 0.7343, 0.6417], ["O", 0.7715, 0.414, 0.6345], ["Al", 0.9725, 0.7778, 0.5521], ["O", 0.9871, 0.9125, 0.5987], ["O", 0.5034, 0.251, 0.2678], ["O", 0.1089, 0.862, 0.7759], ["Ga", 0.6074, 0.7344, 0.8114], ["O", 0.3291, 0.1951, 0.5912], ["Ga", 0.1143, 0.7336, 0.7357], ["O", 0.2376, 0.9899, 0.8796], ["O", 0.313, 0.1111, 0.7974], ["O", 0.3561, 0.1974, 0.4535], ["Al", 0.3869, 0.6668, 0.4456], ["Al", 0.1939, 0.1883, 0.5531], ["O", 0.0097, 0.5983, 0.4673], ["Al", 0.3109, 0.401, 0.8756], ["Al", 0.039, 0.7516, 0.4386], ["O", 0.3081, 0.3522, 0.5262], ["O", 0.9614, 0.3377, 0.4609], ["Ga", 0.2964, 0.0304, 0.4853], ["O", 0.7174, 0.3283, 0.4159], ["O", 0.5779, 0.3092, 0.7625], ["O", 0.9841, 0.218, 0.3849], ["O", 0.5905, 0.4935, 0.5781], ["O", 0.715, 0.2133, 0.3106], ["Ga", 0.3357, 0.2325, 0.6642], ["Al", 0.8729, 0.4314, 0.4519], ["O", 0.142, 0.4857, 0.5616], ["O", 0.6762, 0.6665, 0.3904], ["Al", 0.0393, 0.1174, 0.3518], ["Al", 0.5394, 0.3843, 0.3113], ["Al", 0.7204, 0.4479, 0.5716], ["Al", 0.6366, 0.6753, 0.5753], ["Al", 0.7973, 0.2151, 0.7632], ["Al", 0.7564, 0.0501, 0.8369], ["O", 0.3993, 0.3555, 0.8312], ["O", 0.5019, 0.2428, 0.6611], ["O", 0.8069, 0.4104, 0.5173], ["O", 0.2039, 0.2234, 0.3244], ["Al", 0.2483, 0.9318, 0.8152], ["Al", 0.6202, 0.5971, 0.4518], ["Al", 0.6604, 0.3485, 0.6937], ["O", 0.0988, 0.0655, 0.4071], ["O", 0.4226, 0.6921, 0.3729], ["O", 0.9725, 0.7083, 0.2792], ["Ga", 0.2647, 0.6454, 0.3362], ["O", 0.2628, 0.9462, 0.248], ["O", 0.4377, 0.5623, 0.8933], ["O", 0.3927, 0.0117, 0.5385], ["O", 0.2747, 0.0419, 0.3502], ["Ga", 0.8191, 0.6664, 0.3362], ["O", 0.7229, 0.7194, 0.2925], ["Al", 0.2861, 0.8641, 0.5737], ["Ga", 0.382, 0.0818, 0.2896], ["O", 0.1872, 0.4282, 0.8422], ["Al", 0.0265, 0.319, 0.596], ["O", 0.5608, 0.0521, 0.6274], ["O", 0.8734, 0.0111, 0.4667], ["Ga", 0.1241, 0.9312, 0.6481], ["O", 0.4191, 0.9692, 0.8018], ["O", 0.1231, 0.781, 0.5567], ["O", 0.9643, 0.8181, 0.4841], ["O", 0.2201, 0.7754, 0.3515], ["Ga", 0.5385, 0.2693, 0.4285], ["Al", 0.8627, 0.1572, 0.4393], ["O", 0.7877, 0.9583, 0.2209], ["O", 0.4528, 0.6042, 0.5775], ["O", 0.5532, 0.8394, 0.4626], ["O", 0.4614, 0.058, 0.4319], ["Al", 0.3182, 0.6316, 0.5678], ["Al", 0.0377, 0.2648, 0.8217], ["O", 0.7125, 0.072, 0.3969], ["Al", 0.2774, 0.1808, 0.3845], ["O", 0.6014, 0.2555, 0.5619], ["O", 0.0034, 0.5564, 0.7104], ["Ga", 0.4283, 0.897, 0.6626], ["O", 0.3328, 0.3015, 0.7334], ["O", 0.5102, 0.5368, 0.7252], ["O", 0.6972, 0.7016, 0.5058], ["Ga", 0.8334, 0.9199, 0.6181], ["Ga", 0.5836, 0.0109, 0.4507], ["O", 0.3264, 0.3891, 0.6402], ["Ga", 0.331, 0.4547, 0.7053], ["Al", 0.7092, 0.9335, 0.7227], ["O", 0.2132, 0.883, 0.4399], ["Al", 0.3212, 0.1827, 0.863], ["Ga", 0.1602, 0.7961, 0.2845], ["O", 0.024, 0.7664, 0.6764], ["H", 0.6538, 0.2208, 0.2853], ["H", 0.8735, 0.0353, 0.2123], ["H", 0.9451, 0.7214, 0.2451], ["H", 0.1854, 0.5959, 0.2434], ["H", 0.1702, 0.9465, 0.9062], ["H", 0.604, 0.5482, 0.8518], ["H", 0.4307, 0.6222, 0.9175], ["H", 0.5235, 0.1781, 0.8998]]}, "structure_after_r2scan": {"lattice_angstrom": [[11.424, 0.0, 0.0], [-5.712, 9.894, 0.0], [0.0, 0.0, 25.658]], "sites_fractional": [["W", 0.2614, 0.7597, 0.0705], ["Se", 0.9286, 0.4264, 0.0044], ["Se", 0.9266, 0.4254, 0.135], ["W", 0.4275, 0.0918, 0.0707], ["Se", 0.0953, 0.7594, 0.005], ["Se", 0.094, 0.7586, 0.1354], ["W", 0.2604, 0.2588, 0.0707], ["Se", 0.9284, 0.9259, 0.0049], ["Se", 0.9294, 0.9255, 0.1343], ["W", 0.4286, 0.5922, 0.0704], ["Se", 0.0944, 0.259, 0.0051], ["Se", 0.0931, 0.2583, 0.1356], ["W", 0.594, 0.9255, 0.07], ["Se", 0.2609, 0.5921, 0.0056], ["Se", 0.2608, 0.5917, 0.1351], ["W", 0.5942, 0.4256, 0.0705], ["Se", 0.262, 0.0936, 0.0057], ["Se", 0.2612, 0.0924, 0.136], ["W", 0.7608, 0.7591, 0.0701], ["Se", 0.4271, 0.4246, 0.0058], ["Se", 0.4278, 0.4255, 0.1359], ["W", 0.9274, 0.0926, 0.0698], ["Se", 0.5944, 0.759, 0.0049], ["Se", 0.5945, 0.7591, 0.1353], ["W", 0.7613, 0.26, 0.0691], ["Se", 0.4273, 0.9258, 0.0051], ["Se", 0.4282, 0.9256, 0.1359], ["W", 0.9278, 0.5924, 0.0699], ["Se", 0.5929, 0.2587, 0.005], ["Se", 0.5954, 0.2591, 0.1352], ["W", 0.0958, 0.926, 0.0702], ["Se", 0.7603, 0.5921, 0.0051], ["Se", 0.7615, 0.5929, 0.1353], ["W", 0.0931, 0.4246, 0.0702], ["Se", 0.7606, 0.0918, 0.0043], ["Se", 0.7602, 0.0947, 0.1339], ["O", 0.5446, 0.408, 0.4625], ["O", 0.6516, 0.8674, 0.8509], ["O", 0.0818, 0.1581, 0.7925], ["Ga", 0.1098, 0.5303, 0.4941], ["O", 0.7692, 0.0016, 0.6625], ["O", 0.7219, 0.5248, 0.7046], ["O", 0.701, 0.4517, 0.3226], ["O", 0.4754, 0.1876, 0.8694], ["O", 0.5233, 0.8819, 0.7183], ["Al", 0.9991, 0.9701, 0.4643], ["Al", 0.5075, 0.1424, 0.8051], ["O", 0.8896, 0.1627, 0.8629], ["Al", 0.7217, 0.2236, 0.5384], ["O", 0.2688, 0.3273, 0.4059], ["Al", 0.7193, 0.1271, 0.6447], ["Al", 0.2741, 0.3765, 0.34], ["Al", 0.0477, 0.3793, 0.3934], ["O", 0.7807, 0.0464, 0.7673], ["O", 0.6871, 0.8523, 0.5662], ["O", 0.9214, 0.6921, 0.3845], ["O", 0.04, 0.1763, 0.5758], ["O", 0.1327, 0.0364, 0.5105], ["Al", 0.7634, 0.3486, 0.3493], ["O", 0.4344, 0.5459, 0.4605], ["Al", 0.4862, 0.3991, 0.7752], ["O", 0.6177, 0.8631, 0.3146], ["O", 0.6642, 0.147, 0.8153], ["O", 0.9055, 0.9659, 0.3165], ["O", 0.2922, 0.6757, 0.5048], ["O", 0.2007, 0.6917, 0.7988], ["Al", 0.7619, 0.8743, 0.2823], ["O", 0.162, 0.4402, 0.3352], ["O", 0.8213, 0.2141, 0.5896], ["Al", 0.308, 0.9205, 0.3807], ["O", 0.1832, 0.5167, 0.4309], ["O", 0.4471, 0.2686, 0.3657], ["Al", 0.2415, 0.5632, 0.8027], ["O", 0.1608, 0.0655, 0.6903], ["O", 0.4162, 0.6828, 0.7937], ["O", 0.2833, 0.9538, 0.6294], ["Al", 0.0346, 0.4185, 0.7156], ["O", 0.2105, 0.6574, 0.2656], ["O", 0.0267, 0.3334, 0.6609], ["O", 0.7197, 0.2182, 0.703], ["O", 0.6916, 0.7739, 0.7454], ["Al", 0.364, 0.3639, 0.463], ["O", 0.278, 0.7938, 0.7107], ["O", 0.4417, 0.4741, 0.3139], ["O", 0.2076, 0.4908, 0.7372], ["Al", 0.398, 0.4105, 0.5799], ["O", 0.953, 0.3215, 0.7723], ["O", 0.6126, 0.5652, 0.8142], ["Ga", 0.695, 0.8544, 0.4951], ["Al", 0.3806, 0.8106, 0.7669], ["O", 0.3343, 0.7566, 0.6055], ["O", 0.9248, 0.4261, 0.3755], ["O", 0.8354, 0.6121, 0.583], ["O", 0.4465, 0.9742, 0.3315], ["Al", 0.1844, 0.1233, 0.7575], ["Al", 0.6137, 0.0099, 0.3345], ["Ga", 0.5539, 0.6716, 0.3388], ["Ga", 0.8744, 0.5746, 0.658], ["Al", 0.6592, 0.6375, 0.7033], ["Al", 0.4439, 0.1194, 0.5988], ["O", 0.2418, 0.2436, 0.9082], ["O", 0.7056, 0.1037, 0.4922], ["O", 0.6905, 0.7166, 0.6412], ["O", 0.7541, 0.3971, 0.6343], ["Al", 0.9552, 0.7606, 0.5519], ["O", 0.9686, 0.8951, 0.5985], ["O", 0.484, 0.2321, 0.267], ["O", 0.0961, 0.8515, 0.775], ["Ga", 0.589, 0.7178, 0.8122], ["O", 0.3148, 0.1836, 0.5905], ["Ga", 0.098, 0.7194, 0.7357], ["O", 0.2165, 0.9803, 0.8798], ["O", 0.2976, 0.1014, 0.7991], ["O", 0.3379, 0.1795, 0.4525], ["Al", 0.3673, 0.6474, 0.4447], ["Al", 0.1764, 0.1713, 0.5524], ["O", 0.9913, 0.5794, 0.4665], ["Al", 0.3039, 0.3976, 0.8764], ["Al", 0.0195, 0.7323, 0.4381], ["O", 0.2898, 0.3349, 0.5253], ["O", 0.941, 0.3166, 0.4604], ["Ga", 0.2791, 0.012, 0.4839], ["O", 0.6982, 0.3095, 0.4149], ["O", 0.562, 0.294, 0.7623], ["O", 0.9653, 0.1983, 0.3843], ["O", 0.5733, 0.4761, 0.5776], ["O", 0.6958, 0.1933, 0.3102], ["Ga", 0.3199, 0.2176, 0.6642], ["Al", 0.8546, 0.4123, 0.4506], ["O", 0.1244, 0.4689, 0.5616], ["O", 0.6562, 0.6485, 0.3899], ["Al", 0.0195, 0.0965, 0.3512], ["Al", 0.5207, 0.3665, 0.31], ["Al", 0.7035, 0.4305, 0.5713], ["Al", 0.618, 0.6575, 0.575], ["Al", 0.7816, 0.2012, 0.7634], ["Al", 0.7417, 0.0368, 0.8372], ["O", 0.3855, 0.3466, 0.8308], ["O", 0.485, 0.2262, 0.661], ["O", 0.7889, 0.3926, 0.5164], ["O", 0.1838, 0.2035, 0.324], ["Al", 0.2318, 0.923, 0.8161], ["Al", 0.6018, 0.5796, 0.4513], ["Al", 0.6438, 0.3323, 0.6935], ["O", 0.0808, 0.0473, 0.4069], ["O", 0.4014, 0.6726, 0.3724], ["O", 0.9523, 0.69, 0.2788], ["Ga", 0.2444, 0.6261, 0.3349], ["O", 0.2416, 0.9293, 0.2476], ["O", 0.43, 0.5632, 0.8902], ["O", 0.3749, 0.9957, 0.5379], ["O", 0.257, 0.0239, 0.3502], ["Ga", 0.8002, 0.647, 0.3349], ["O", 0.7026, 0.6981, 0.2915], ["Al", 0.2683, 0.8488, 0.5734], ["Ga", 0.3624, 0.0636, 0.2889], ["O", 0.1744, 0.4165, 0.8424], ["Al", 0.0091, 0.3023, 0.5956], ["O", 0.5436, 0.0365, 0.6268], ["O", 0.8554, 0.993, 0.4665], ["Ga", 0.1061, 0.9161, 0.6485], ["O", 0.4009, 0.956, 0.8013], ["O", 0.106, 0.764, 0.5555], ["O", 0.9465, 0.8003, 0.484], ["O", 0.1982, 0.7549, 0.3507], ["Ga", 0.5198, 0.252, 0.4273], ["Al", 0.843, 0.1374, 0.4384], ["O", 0.7702, 0.9436, 0.2218], ["O", 0.4347, 0.5859, 0.5771], ["O", 0.5343, 0.8201, 0.4617], ["O", 0.441, 0.0378, 0.4311], ["Al", 0.3015, 0.6155, 0.5675], ["Al", 0.0243, 0.254, 0.822], ["O", 0.693, 0.0521, 0.3961], ["Al", 0.259, 0.1627, 0.3838], ["O", 0.5845, 0.2386, 0.5615], ["O", 0.9876, 0.5418, 0.7097], ["Ga", 0.4121, 0.8817, 0.6622], ["O", 0.3184, 0.287, 0.7334], ["O", 0.4942, 0.5226, 0.7255], ["O", 0.6788, 0.6834, 0.5057], ["Ga", 0.8141, 0.902, 0.6177], ["Ga", 0.5638, 0.9915, 0.4499], ["O", 0.3103, 0.3739, 0.6403], ["Ga", 0.3154, 0.4394, 0.7055], ["Al", 0.6922, 0.9188, 0.7231], ["O", 0.1936, 0.8635, 0.439], ["Al", 0.3082, 0.1745, 0.865], ["Ga", 0.1404, 0.7776, 0.283], ["O", 0.0054, 0.7516, 0.6767], ["H", 0.637, 0.2018, 0.284], ["H", 0.8592, 0.0185, 0.2155], ["H", 0.9233, 0.6987, 0.2443], ["H", 0.1988, 0.6044, 0.2347], ["H", 0.1645, 0.9342, 0.91], ["H", 0.6079, 0.5387, 0.8502], ["H", 0.4295, 0.6229, 0.9163], ["H", 0.531, 0.2007, 0.8994]]}, "definitions": "The barrier for holes is the channel's valence edge less the insulator's, and that for electrons is the insulator's conduction edge less the channel's. By our own rule, the glass's valence edge passes over one filled level for every 20 anions, which in oxides usually puts it 0.2 to 0.7 eV under the highest, and with nitrogen can put it further. Its conduction edge passes over up to as many empty levels that are spread over fewer than ten atoms.", "run_times": ["r²SCAN and HSE06 on the channel in our DFT code, 2 runs (3 to 12 atoms): 24 to 45 s each on 16 vCPUs (AMD EPYC, Intel Xeon).", "melt, quench and vibrations of the glass with PET-MAD, 6 runs (125 atoms): 1,809 to 3,033 s each on 4 vCPUs (AMD EPYC, Intel Xeon).", "r²SCAN relaxation of the glass in our DFT code, 6 runs (125 atoms): 130 to 569 s each on 16 vCPUs (AMD EPYC).", "levels of the glass in our DFT code, once with HSE06 and twice with dielectric-dependent PBE0, 6 runs (125 atoms): 205 to 572 s each on 16 vCPUs (AMD EPYC, Intel Xeon).", "melt and quench of the film with PET-MAD, 16 runs (162 atoms): 1,930 to 3,237 s each on 4 vCPUs (AMD EPYC).", "relaxation of the sheet on the film with PET-MAD and D3, 16 runs (198 atoms): 364 to 980 s each on 4 vCPUs (AMD EPYC).", "r²SCAN+rVV10 relaxation of the stack in our DFT code, 16 runs (198 atoms): 70 to 210 s each on 16 vCPUs (AMD EPYC, Intel Xeon)."]}